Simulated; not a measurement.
{"formula": "Co3TiO8", "space_group": "P6_3mc", "property": "electric field gradients and quadrupole couplings", "method": {"name": "r²SCAN+U (U = 2.3 eV on Co and 1.4 eV on Ti)", "program": "dft", "known_error": "In our tests on 74 crystals, none a known magnet or with a U, 83 quadrupole couplings lay typically 10% from the measured ones, but small ones can be far off, and in four salts with nearly degenerate d orbitals Fe's Mössbauer splittings were mostly 1.6 to 3 times too large."}, "notes": ["The gradients are for atoms at rest. Vzz is the tensor's principal value of largest size. A coupling is the size of eQVzz/h, for the isotope's tabulated quadrupole moment Q (Stone, IAEA, INDC(NDS)-0833, 2021). A site's number counts its element's sites in the structure's order.", "The gradients are those of the magnetic state, whose order, uneven filling of the orbitals or slight distortion can give a site a gradient or an asymmetry that the structure's symmetry forbids. Where it makes a site's atoms differ, the largest is given. An NQR line leaves out the hyperfine field of that order, which would split it.", "The remaining notes are on the crystal's structure and ground state.", "In our tests on oxides, the gap in r²SCAN with a U missed measured ones by 0.5 eV on average, and was about as often too wide as too narrow.", "r²SCAN+U can choose the wrong magnetic order, or give one to a crystal that really has none."], "caution": "The crystal's structure or ground state is in some doubt; see the notes after the results.", "values": {"sites": {"Co": {"Vzz_1e21_V_per_m2": -19.7, "asymmetry": 0.01, "Vzz_axis": "towards a neighbouring O", "isotope": "59Co", "quadrupole_coupling_size_MHz": 200, "highest_NQR_line_MHz": 42.8}, "Ti": {"Vzz_1e21_V_per_m2": -2.29, "asymmetry": 0.08, "isotope": "49Ti", "quadrupole_coupling_size_MHz": 13.7, "highest_NQR_line_MHz": 2.93}, "O1": {"Vzz_1e21_V_per_m2": -4.66, "asymmetry": 0.0, "isotope": "17O", "quadrupole_coupling_size_MHz": 2.89, "highest_NQR_line_MHz": 0.866}, "O2": {"Vzz_1e21_V_per_m2": -3.3, "asymmetry": 0.05, "isotope": "17O", "quadrupole_coupling_size_MHz": 2.04, "highest_NQR_line_MHz": 0.612}, "O3": {"Vzz_1e21_V_per_m2": -7.35, "asymmetry": 0.19, "isotope": "17O", "quadrupole_coupling_size_MHz": 4.55, "highest_NQR_line_MHz": 1.35}, "O4": {"Vzz_1e21_V_per_m2": -8.1, "asymmetry": 0.52, "isotope": "17O", "quadrupole_coupling_size_MHz": 5.01, "highest_NQR_line_MHz": 1.44}}}, "structure": {"cell": {"a": 5.58, "c": 8.843}, "sites": [["Co", "6c", 0.1678, 0.8322, 0], ["Ti", "2b", "1/3", "2/3", 0.2814], ["O", "2a", 0, 0, 0.1084], ["O", "2b", "1/3", "2/3", 0.8891], ["O", "6c", 0.1631, 0.8369, 0.3911], ["O", "6c", 0.4816, 0.5184, 0.1181]], "relaxed_in": "r²SCAN+U (U = 2.3 eV on Co and 1.4 eV on Ti)", "starting_structure": "a calculated one from the Materials Project"}, "ground_state": {"method": "r²SCAN+U", "program": "dft", "energy_above_hull_meV_per_atom": 176, "magnetic_order": "antiferromagnetic"}, "notes_on_the_results": {"notes": ["Among the atoms of Co, Vzz lies along 6 different directions.", "By Löwdin's projections, Co's d orbitals hold 7.08 electrons, and dxy + dx²−y² − (dxz + dyz)/2 − dz² is −0.61, with z along the axis of Vzz. These counts move charge from anions to cations, so they compare only between sites with like neighbours, and to about 0.03 electron. A positive imbalance makes Vzz more positive, but uneven p orbitals, which aren't counted, often outweigh it.", "The remaining notes are on the crystal's structure and ground state.", "Learned potentials relaxed some other structures of this formula and put them higher, and DFT didn't calculate them, so one may still be lower.", "The electrons with a U may settle in several states, and this is the lowest that a search found in this cell."]}, "run_times": {"this_property": ["r²SCAN+U single point with electric field gradients (48 atoms, 120 k-points, spin-polarised): 5.3 min on 16 vCPUs (AMD EPYC).", "r²SCAN+U single point (48 atoms, 120 k-points, spin-polarised): 6.2 min on 16 vCPUs (AMD EPYC).", "Together these used 3.1 vCPU-hours."]}}